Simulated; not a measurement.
{"formula": "AgBiMgCl6", "space_group": "P-31c", "property": "electric field gradients and quadrupole couplings", "method": {"name": "r²SCAN+rVV10", "program": "dft", "known_error": "In our tests on 74 crystals, 83 quadrupole couplings of various elements lay typically 10% from the measured ones, and within 25% four times in five, though small ones can be far off."}, "notes": ["The gradients are for atoms at rest. Vzz is the tensor's principal value of largest size. A coupling is the size of eQVzz/h, for the isotope's tabulated quadrupole moment Q (Stone, IAEA, INDC(NDS)-0833, 2021, and for Bi arXiv:2503.19488). The gradients are calculated with harder PAW data than usual, which can change the gradients at elements other than Bi by about a tenth.", "Spin–orbit coupling is left out, which can move the gradients at and beside Bi. In our tests it moved some heavy elements' by next to nothing, and Bi's in Bi₂Se₃ by over half.", "The remaining notes are on the crystal's structure and ground state.", "r²SCAN+rVV10 puts Cu's and Ag's filled d levels too high, so such a compound's gap is typically 1 to 2 eV too narrow, and can close.", "With spin–orbit coupling a gap in r²SCAN+rVV10 is usually too narrow, so it needn't be nearer the real one than the gap without."], "values": {"sites": {"Ag": {"Vzz_1e21_V_per_m2": -0.037, "asymmetry": 0.0}, "Bi": {"Vzz_1e21_V_per_m2": 5.55, "asymmetry": 0.0, "Vzz_axis": "along c", "isotope": "209Bi", "quadrupole_coupling_size_MHz": 56.7, "highest_NQR_line_MHz": 9.44}, "Mg": {"Vzz_1e21_V_per_m2": 0.013, "asymmetry": 0.0, "isotope": "25Mg", "quadrupole_coupling_size_MHz": 0.064, "highest_NQR_line_MHz": 0.019}, "Cl": {"Vzz_1e21_V_per_m2": -9.53, "asymmetry": 0.67, "isotope": "35Cl", "quadrupole_coupling_size_MHz": 18.8, "highest_NQR_line_MHz": 10.1}}}, "structure": {"cell": {"a": 6.635, "c": 11.79}, "sites": [["Ag", "2b", 0, 0, 0], ["Bi", "2c", "1/3", "2/3", 0.25], ["Mg", "2d", "2/3", "1/3", 0.25], ["Cl", "12i", 0.0248, 0.3596, 0.6265]], "relaxed_in": "r²SCAN+rVV10", "starting_structure": "a calculated one from the Alexandria database"}, "ground_state": {"method": "r²SCAN+rVV10", "program": "dft", "energy_above_hull_meV_per_atom": 15, "magnetic_order": "none"}, "notes_on_the_results": {"notes": ["By Löwdin's projections, Bi's p orbital along the axis of Vzz holds 0.59 electrons, and the two across it 0.62 each on average. These counts move charge from anions to cations, so they compare only between sites with like neighbours, and to about 0.03 electron. In our tests an imbalance of under 0.2 electron followed the gradient poorly."]}, "run_times": {"this_property": ["r²SCAN+rVV10 single point with electric field gradients (18 atoms, 144 k-points, 800 eV cutoff): 16 s on 16 vCPUs (AMD EPYC).", "r²SCAN+rVV10 single point (18 atoms, 144 k-points): 17 s on 16 vCPUs (Intel Xeon).", "Together these used 8.8 vCPU-minutes."]}}